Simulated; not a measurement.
{"formula": "Cs2LiAl3F12", "space_group": "R-3m", "property": "point defect", "of": {"defect": "Li vacancy"}, "method": {"name": "r²SCAN supercell at one k-point, searched from several starting structures in PBEsol, corrected for its size, and set against HSE06's band edges", "program": "VASP 6.6.1, with our DFT code for the band edges and the permittivity, and pydefect 0.10.1 for the correction", "known_error": "This sort of defect wasn't checked systematically, but donors' levels deeper than 0.1 eV were 0.4 eV from measured ones on average, and anion vacancies' 0.6 eV, and localised holes were up to 0.8 eV too deep; formation energies were 0.5 eV off for Schottky and Frenkel pairs, nearly all in halides, and a like calculation of neutral oxygen vacancies was 0.8 eV off."}, "notes": ["Charges from +1 to −1 were calculated, in a supercell of 72 atoms whose images lie 9.9 Å apart. There, at one mean-value k-point, away from Γ, VASP relaxed nine defect structures with PBEsol, and then, with r²SCAN, the best at each charge that the defect held. A relaxation stops, often at its first step in the second functional, once it is predicted to gain under 4 meV more in the first or 8 meV in the second, and that gain is counted. One that runs out of steps may have up to 50 meV left. The size correction (after Kumagai and Oba) uses a static permittivity of 5.5 to 8.2 by axis.", "The remaining notes are on the crystal's structure and ground state.", "The gap of a halide in r²SCAN is typically 25 to 35% too narrow, by our tests."], "caution": "Some of these results are doubtful; see the notes after them.", "structure": {"cell": {"a": 6.974, "c": 17.488}, "sites": [["Cs", "6c", 0, 0, 0.373], ["Li", "3a", 0, 0, 0], ["Al", "9d", 0.5, 0, 0.5], ["F", "18h", 0.1255, 0.8745, 0.1821], ["F", "18h", 0.1385, 0.8615, 0.9317]], "relaxed_in": "r²SCAN", "starting_structure": "a measured one from the Crystallography Open Database"}, "values": {"host_band_gap_eV": 9.62, "stable_charges": [0, -1], "further_charges_may_be_stable": true, "transition_levels": [{"charges": "0/-1", "above_valence_band_eV": 3.13, "below_conduction_band_eV": 6.49, "kind": "hole localised at the defect"}], "formation_energy_with_fermi_level_at_valence_band_top_eV": {"+1": 2.09, "0": 1.16, "-1": 4.29}, "formation_energy_with_fermi_level_in_mid_gap_eV": -0.52, "growth_for_these_energies": {"favours_the_defect": "most", "chemical_potentials_from_elements_at_0_K_eV": {"Li": -5.79}, "in_equilibrium_with": ["F₂ gas at 1000 K and 1 bar", "solid AlF₃ from the Materials Project", "solid CsAlF₄ from the Materials Project"]}, "opposite_growth": {"chemical_potentials_from_elements_at_0_K_eV": {"Li": -1.07}, "in_equilibrium_with": ["elemental Al", "solid LiF from the Materials Project", "solid Cs₂LiAlF₆ from the Materials Project"], "adds_to_formation_energy_eV": 4.72}, "unpaired_electrons": {"0": 1, "-1": 0}, "capture_of_a_carrier": {"charge_before": 0, "captures": "electron", "zero_phonon_line_eV": 6.49, "relaxation_energy_eV": 2.69, "mean_phonon_energy_meV": 64, "huang_rhys_factor": null, "classical_barrier_to_nonradiative_capture_eV": 1.33, "emission_peak_if_radiative_eV": 3.79, "emission_width_at_300_K_eV": 1.06}}, "ground_state": {"method": "r²SCAN", "program": "our DFT code", "energy_above_hull_meV_per_atom": 0, "magnetic_order": "none"}, "notes_on_the_results": {"notes": ["Aligned by the mean electrostatic potential, HSE06's valence-band top lies 1.13 eV below r²SCAN's, and its conduction-band bottom 0.17 eV above r²SCAN's, whose gap is 8.31 eV with the supercell's settings. Unless it is said below, a deep level stays put while those edges move, so its depth changes by that edge's shift.", "At the level (0/−1) the hole is localised on a pair of F that were 3.13 Å apart. Its energy is taken from the orbital that it empties, in the distorted cell with that orbital filled, since r²SCAN would spread it out, and moves with the valence-band top from r²SCAN to HSE06. It isn't known whether the defect can turn positive, since no starting structure put a second hole into the first one's distortion.", "At a charge of −1, its 6 nearest F (at first 2.06 Å away) move about 0.15 Å outwards. At a charge of 0 the defect has the localised hole. It is shared by two F, which close from 3.13 to 1.98 Å and hold 49% of its orbital each.", "At a charge of 0 the defect can capture an electron from the conduction-band bottom, which frees 6.49 eV. The atoms then move, by 9.7 amu^½ Å in mass-weighted distance, and give 2.69 eV to phonons, so the emission peaks at 3.79 eV. Of that relaxation, 0.66 eV is the correction for the cell's size, mostly for the ions' polarisation beyond it. The motion and its forces are only those within the cell. By the forces that set off that motion, the phonons' mean energy is 64 meV, and so the Huang–Rhys factor is 42. That makes the band 0.98 eV wide at half its height in the cold, and 1.06 eV at 300 K. The two states' parabolas cross 1.3 eV up, which is the classical barrier to capture without light. Any error in HSE06's gap passes into these energies. Stiff modes rule the phonons' mean energy, and far softer ones the atoms' motion, so that Huang–Rhys factor can't be trusted. In our tests in GaN, this method's emission peaks were 0.15 to 0.9 eV too low.", "By this method a hole also traps itself in the perfect crystal, by 1.86 eV, so no more than the rest of its depth binds it to the defect.", "F₂ is taken as no richer than at 1000 K and 1 bar, and all else is at 0 K. With the Fermi level less than 5.33 eV below the conduction-band bottom its energy is below zero, so it would form until it had pushed the Fermi level back.", "HSE06 often makes so wide a gap too narrow, by a few tenths of an eV or, in the widest, by over 2 eV, so levels may lie further from one edge or both than is given, and one just inside the true gap may be missed. The edges' error also passes into the formation energies of charged states, and of those with a shallow or localised carrier."]}, "run_times": {"this_property": ["Our DFT code, r²SCAN single point (18 atoms, 50 k-points): 7 s on 4 vCPUs (AMD EPYC).", "Our DFT code, HSE06 single point with band energies (18 atoms, 3×3×3 k-mesh, bands at 1 k-point): 25 s on 16 vCPUs (AMD EPYC).", "Our DFT code, r²SCAN single point with band energies (18 atoms, 108 k-points, bands at 4 k-points): 10 s on 4 vCPUs (AMD EPYC).", "Our DFT code, r²SCAN DFPT Γ-point phonons, permittivity and Born charges with their ground state (18 atoms, 50 k-points, further k-points of its own for the field's response): 27 s on 16 vCPUs (AMD EPYC).", "pydefect, finite-size charge corrections, 13 runs: 2 to 3 s each on 4 vCPUs (Intel Xeon), summing to 29 s.", "Its runs, timed or not, include those on the perfect crystal, and any on an element, but not those behind its hull of competing phases."]}}